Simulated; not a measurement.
{"formula": "Ru3Si", "space_group": "P4/mmm", "property": "Bader charges", "method": {"name": "r²SCAN, with Bader's analysis of the density", "program": "our DFT code", "known_error": "In our tests on over 100 crystals, our DFT code's and VASP's mean charges of an element differed by 0.01 e in the median, and by about 0.3 e at most, in perchlorates, where our DFT code's match a calculation with all the electrons."}, "notes": ["Sites are numbered by element in the order of the structure's list, and are given only where an element's atoms differ by 0.05 e or more.", "A Bader charge is not an oxidation state: in a salt it's usually smaller, and in an alloy it also counts how the atoms share the space.", "Our own script averages the atoms' charges, and gives any maximum of the density on a bond between two like atoms of a non-metal or metalloid to those atoms.", "Electrons between the atoms, as in an electride, count as an atom's unless the density has a maximum there."], "values": {"mean_charges_e": {"Ru": -0.3, "Si": 0.9}, "charges_of_unlike_sites_e": {"Ru1": 0.02, "Ru2": -0.46}, "mean_basin_volumes_Å3": {"Ru": 14.4, "Si": 8.7}}, "structure": {"cell": {"a": 2.808, "c": 6.59}, "sites": [["Ru", "1a", 0, 0, 0], ["Ru", "2h", 0.5, 0.5, 0.28], ["Si", "1b", 0, 0, 0.5]], "relaxed_in": "r²SCAN", "starting_structure": "a calculated one from the Alexandria database"}, "ground_state": {"method": "r²SCAN", "program": "our DFT code", "energy_above_hull_meV_per_atom": 76, "magnetic_order": "none"}, "run_times": {"this_property": ["Our DFT code, r²SCAN single point with Bader charges (4 atoms, 4,046 k-points): 21 s on 4 vCPUs (AMD EPYC)."]}}